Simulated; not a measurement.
{"material": "amorphous Ta₇₂W₂₈ oxide", "family": "optical oxide films and glasses", "design": {"base": "Ta", "second": "W", "second_percent": 28, "third": null, "third_percent": 0, "fourth": null, "fourth_percent": 0}, "nominal_atomic_percent": {"O": 72.53, "Ta": 19.78, "W": 7.69}, "method": "One cell of this glass, which learned potentials quenched from the melt and DFT then relaxed. One cell's values scatter about the glass's. Springs kept the hot anions from pairing. So fast a quench leaves more disorder than a real glass has, and the composition may really crystallise or unmix. VASP then calculated the cells in r²SCAN+rVV10 at one k-point, without spin. A cell counts as relaxed if no force is over 0.15 eV/Å. A learned potential proposes how the ions follow a strain or a field, and directions in which it slides are pinned. That can leave one cell's modulus a fifth too high. The moduli are Voigt's averages, an upper bound. Neighbours are counted within 1.32 times the cation's usual distance to its three nearest anions, and their means are over the cations. The mean bond length averages each kind of bond's median. The formation energy is from the elements' crystals and molecules, whose runs had their own cutoff and k-meshes, with no correction. The electrons' responses are plain r²SCAN's. The spectrum is of independent electrons on a finer mesh, with the empty bands raised by HSE06's shift. Tauc's line is fitted where α is 30,000 to 200,000 per cm, and no gap is given where it ends well below the cells' lowest transitions. The index is at 633 nm, from ε∞ in a finite field, with that spectrum's dispersion.", "check_against_measurements": {"summary": "Against measurements on dense films and bulk glasses of oxides and oxynitrides, this method's mean error, and its root-mean-square error in a change, were: density 1% low and 5% (45 cases); Young's modulus 18% low and 21% (29 cases); index 1% high and 3% (34 cases); dielectric constant κ 3% low and 37% (76 cases); Tauc gap 13% low and 23% (31 cases, and 1 with no value). Over amorphous materials of all sorts, they were 1% high and 2% for 50 bond lengths, and 1% high and 13% for 53 coordination numbers. No formation energy or thermal conductivity was compared.", "properties": {"density": {"bar": "met", "least_change_taken_as_resolved": "12%"}, "Young's modulus": {"bar": "missed, with an error in a change of 21% (23% among films), against a bar of 11% and 64% for predicting no change", "least_change_taken_as_resolved": "26%"}, "refractive index": {"bar": "missed, with an error in a change of 4.1% among films, against a bar of 3.5% and 19% for predicting no change", "least_change_taken_as_resolved": "7%"}, "dielectric constant κ": {"bar": "missed, with an error in a change of 37% (45% among films), against a bar of 15% and 90% for predicting no change", "least_change_taken_as_resolved": "57%"}, "Tauc gap": {"bar": "missed, with an error in a change of 23%, against a bar of 9% and 39% for predicting no change", "least_change_taken_as_resolved": "26%"}, "mean bond length": {"bar": "missed, with an error in a change of 2.7% among films, against a bar of 2% and 22% for predicting no change", "least_change_taken_as_resolved": "4%"}, "mean coordination number": {"bar": "missed, with an error in a change of 13% (15% among films), against a bar of 10% and 69% for predicting no change", "least_change_taken_as_resolved": "17%"}}}, "atoms_in_the_cell": {"O": 74, "Ta": 20, "W": 8}, "density_g_per_cm3": 6.809, "youngs_modulus_gpa": 65.699, "mean_coordination": 5.464, "mean_bond_length_angstrom": 1.927, "formation_energy_ev_per_atom": -2.773, "static_dielectric_constant": 17.181, "refractive_index": 2.046, "tauc_gap_ev": 4.305, "bulk_modulus_gpa": 46.991, "shear_modulus_gpa": 25.927, "electronic_dielectric_constant": 3.993, "hse06_gap_between_levels_at_gamma_ev": 4.183, "failures": [], "structure_from_the_learned_potential": {"cubic_cell_side_angstrom": 11.637, "positions_angstrom": {"O": [[0.846, 8.625, 2.196], [1.885, 6.945, 4.131], [11.307, 7.087, 0.009], [4.322, 9.17, 6.651], [11.36, 4.891, 9.84], [1.306, 4.195, 4.311], [2.176, 6.183, 11.224], [8.035, 4.474, 1.408], [11.179, 11.388, 6.132], [3.953, 1.609, 6.781], [3.115, 0.693, 9.313], [4.613, 5.342, 10.439], [4.228, 5.448, 4.211], [10.649, 2.363, 5.541], [3.28, 9.721, 1.783], [1.093, 5.333, 1.896], [6.758, 10.023, 4.257], [3.539, 1.881, 0.869], [1.958, 0.35, 2.227], [6.791, 9.616, 9.472], [8.12, 2.124, 3.189], [8.065, 2.035, 6.826], [3.863, 9.628, 9.44], [6.724, 9.193, 6.972], [5.898, 3.816, 5.86], [8.656, 0.25, 5.018], [9.23, 4.249, 7.873], [6.492, 5.122, 8.338], [8.503, 6.872, 0.378], [5.22, 7.457, 8.62], [10.504, 4.366, 0.684], [1.561, 3.676, 11.418], [0.988, 2.669, 9.007], [1.666, 9.755, 4.505], [5.552, 1.101, 2.162], [4.311, 7.992, 11.527], [10.383, 5.908, 5.098], [8.896, 8.307, 4.431], [9.758, 8.88, 1.833], [4.216, 11.13, 0.056], [3.82, 2.613, 3.585], [5.362, 11.353, 7.989], [3.809, 3.014, 9.576], [3.7, 5.12, 7.702], [8.448, 2.007, 0.609], [7.825, 3.036, 9.651], [1.461, 9.307, 11.306], [5.974, 1.095, 4.824], [3.205, 7.005, 2.077], [6.034, 3.081, 0.237], [7.969, 11.14, 2.394], [7.729, 5.994, 3.472], [3.691, 4.559, 1.63], [6.05, 3.899, 3.035], [4.264, 8.543, 4.154], [6.455, 7.045, 5.272], [7.925, 4.972, 5.729], [8.206, 0.284, 10.427], [0.136, 4.416, 6.871], [10.907, 1.969, 1.59], [8.988, 11.113, 7.802], [5.802, 6.059, 0.994], [5.794, 1.141, 10.105], [9.579, 9.471, 10.117], [1.18, 0.899, 11.336], [8.845, 7.25, 6.943], [10.135, 3.926, 3.436], [2.002, 1.026, 5.05], [10.999, 10.711, 0.539], [5.727, 2.85, 8.159], [10.374, 1.873, 8.194], [11.287, 11.524, 3.223], [7.061, 8.16, 2.16], [3.994, 11.4, 3.782]], "Ta": [[8.275, 9.279, 2.88], [3.956, 1.304, 4.854], [3.304, 9.526, 11.265], [11.015, 3.748, 8.416], [6.039, 5.065, 4.513], [9.723, 1.012, 6.685], [2.621, 8.562, 3.276], [7.443, 3.771, 7.286], [3.83, 0.138, 1.817], [5.785, 8.821, 5.338], [2.455, 5.414, 3.232], [0.273, 0.467, 1.325], [4.888, 2.978, 1.77], [0.425, 5.296, 0.038], [9.474, 3.267, 1.785], [2.116, 2.257, 10.381], [0.726, 11.353, 4.696], [3.846, 6.208, 0.371], [11.428, 8.803, 0.75], [11.225, 4.098, 5.0]], "W": [[8.39, 10.47, 9.391], [5.264, 9.116, 8.259], [4.615, 1.219, 8.487], [7.425, 0.636, 3.8], [4.803, 4.519, 8.838], [7.472, 6.217, 1.563], [7.226, 1.995, 10.881], [8.746, 6.68, 5.356]]}}, "structure_relaxed_by_dft": {"cubic_cell_side_angstrom": 11.523, "positions_angstrom": {"O": [[0.769, 8.595, 2.033], [1.777, 6.853, 4.097], [11.149, 7.044, 11.406], [4.252, 9.062, 6.555], [11.198, 4.754, 9.748], [1.298, 4.076, 4.259], [2.107, 6.169, 11.041], [7.91, 4.451, 1.366], [11.096, 11.226, 6.073], [3.89, 1.598, 6.783], [3.129, 0.61, 9.286], [4.556, 5.293, 10.325], [4.175, 5.429, 4.155], [10.534, 2.301, 5.541], [3.15, 9.68, 1.743], [1.043, 5.299, 1.873], [6.629, 10.023, 4.138], [3.456, 1.863, 0.843], [1.869, 0.383, 2.385], [6.875, 9.423, 9.383], [8.042, 2.126, 3.222], [7.965, 1.917, 6.798], [3.887, 9.536, 9.294], [6.676, 9.143, 6.798], [5.841, 3.761, 5.779], [8.563, 0.178, 4.991], [9.206, 4.134, 7.683], [6.508, 5.048, 8.261], [8.371, 6.831, 0.249], [5.252, 7.356, 8.501], [10.338, 4.421, 0.727], [1.528, 3.647, 11.327], [1.028, 2.556, 8.976], [1.586, 9.677, 4.447], [5.484, 1.09, 2.169], [4.248, 7.971, 11.406], [10.341, 5.889, 5.131], [8.811, 8.277, 4.373], [9.625, 8.788, 1.726], [4.233, 11.047, 0.089], [3.748, 2.645, 3.536], [5.396, 11.209, 7.894], [3.836, 2.935, 9.517], [3.707, 5.014, 7.58], [8.404, 1.946, 0.684], [7.857, 2.966, 9.601], [1.397, 9.315, 11.068], [5.897, 1.129, 4.825], [3.115, 6.938, 2.043], [5.992, 3.038, 0.203], [7.899, 11.088, 2.312], [7.677, 5.978, 3.421], [3.628, 4.518, 1.583], [5.996, 3.898, 2.967], [4.149, 8.496, 4.019], [6.343, 7.001, 5.193], [7.861, 4.932, 5.633], [8.226, 0.197, 10.399], [0.284, 4.329, 6.842], [10.874, 2.097, 1.581], [8.998, 10.849, 7.808], [5.699, 6.028, 0.974], [5.807, 1.049, 10.032], [9.691, 9.252, 10.206], [1.254, 0.801, 11.31], [8.706, 7.219, 6.896], [9.987, 3.931, 3.488], [1.947, 1.117, 5.051], [10.769, 10.719, 0.518], [5.74, 2.783, 8.1], [10.263, 1.739, 8.195], [11.032, 11.435, 3.199], [6.961, 8.118, 2.107], [3.939, 11.317, 3.815]], "Ta": [[8.204, 9.241, 2.804], [3.884, 1.367, 4.853], [3.262, 9.516, 11.083], [10.969, 3.598, 8.332], [5.994, 5.058, 4.459], [9.626, 0.914, 6.651], [2.437, 8.458, 3.194], [7.399, 3.695, 7.17], [3.726, 0.128, 1.854], [5.647, 8.77, 5.185], [2.407, 5.32, 3.197], [0.208, 0.505, 1.381], [4.845, 2.961, 1.743], [0.373, 5.268, 0.025], [9.344, 3.279, 1.838], [2.161, 2.194, 10.392], [0.708, 11.304, 4.609], [3.758, 6.191, 0.342], [11.237, 8.798, 0.534], [11.133, 4.056, 5.026]], "W": [[8.476, 10.244, 9.423], [5.296, 9.019, 8.115], [4.614, 1.163, 8.446], [7.318, 0.618, 3.785], [4.808, 4.454, 8.748], [7.379, 6.214, 1.497], [7.222, 1.925, 10.814], [8.683, 6.646, 5.299]]}}, "run_times": ["melt and quench on the learned potential PET-MAD-S 1.6 (with VASP's single points, to correct its pressure), 6 runs (98 to 102 atoms): 3,815 to 9,985 s each on 4 vCPUs (Intel Xeon).", "r²SCAN+rVV10 relaxation in VASP, 6 runs (98 to 102 atoms): 519 to 2,400 s each on 16 vCPUs (AMD EPYC, Intel Xeon).", "r²SCAN response to a field in VASP, 4 runs (98 to 102 atoms): 2,667 to 5,368 s each on 16 vCPUs (AMD EPYC).", "r²SCAN+rVV10 force constants in VASP, 4 runs (98 to 102 atoms): 588 to 1,049 s each on 16 vCPUs (AMD EPYC, Intel Xeon).", "r²SCAN+rVV10 elastic constants in VASP, 4 runs (102 atoms): 1,144 to 2,195 s each on 16 vCPUs (AMD EPYC).", "HSE06 levels in VASP, 4 runs (98 to 102 atoms): 223 to 434 s each on 16 vCPUs (AMD EPYC).", "r²SCAN optical spectrum in VASP, 4 runs (98 to 102 atoms): 637 to 1,259 s each on 16 vCPUs (AMD EPYC, Intel Xeon).", "r²SCAN response to a field in VASP (again, by damped steps, as the Born charges had missed their sum rule), 3 runs (98 to 102 atoms): 3,256 to 6,485 s each on 16 vCPUs (AMD EPYC).", "r²SCAN+rVV10 elastic constants in VASP, with no result, 2 runs: 1,389 to 1,512 s each on 16 vCPUs (AMD EPYC)."]}